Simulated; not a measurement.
{"formula": "Y2MgCu2", "space_group": "P4/mbm", "property": "orbital make-up of the electronic states", "method": {"name": "r²SCAN, with Löwdin's projections of the states", "program": "our DFT code", "known_error": "In our tests on 61 crystals, our DFT code and VASP agreed within 0.05 eV on a centre and 1 point on a share nine times in ten, but another choice of orbitals often changes a share by 10 to 60% of itself, and typically moves a centre by 0.1 eV, or by 0.3 for an early metal's d and 0.7 for a metal's p."}, "notes": ["Our DFT code projects the states on free atoms' orbitals, made orthogonal by Löwdin's method, and our own script averages over energy, so counts and shares are approximate.", "A shell's centre is the mean energy of the middle 80% of its filled states, over all its element's atoms, and its marks are the means around their 10% and 90% points. Its count includes its share of the bonds, so a formally empty shell has one too.", "Energies are from the Fermi level, and states are counted down to −12 eV, or −17 for Y 4d. A shell may have gaps between its marks, so its centre is a mean and needn't be a level. Weight in a distant band can pull a mark far out, and the centre too.", "Densities of states are of both spins, and are converged to about 5%, except beside narrow peaks and in dips. Those at the Fermi level are averaged over about 0.1 eV, so beside a steep edge they take in its tail.", "The rest of the states lies in shells that aren't named, such as most elements' outer s, or in no orbital, as between the atoms. Most metals' empty p shells aren't projected on, so their neighbours' counts and shares take in part of that weight.", "The d shell of Y is wide enough to take in part of the neighbours' states, so its weight in the filled states and at the Fermi level can be too high."], "structure": {"cell": {"a": 7.645, "c": 3.692}, "sites": [["Y", "4g", 0.1705, 0.6705, 0], ["Mg", "2b", 0, 0, 0.5], ["Cu", "4h", 0.3789, 0.8789, 0.5]], "relaxed_in": "r²SCAN", "starting_structure": "a measured one from the Crystallography Open Database"}, "values": {"filled_shells": {"Y 4d": {"electrons_per_atom": 2.4, "centre_eV": -1.79, "lower_mark_eV": -4.0, "upper_mark_eV": -0.2}, "Cu 3d": {"electrons_per_atom": 9.7, "centre_eV": -3.33, "lower_mark_eV": -3.8, "upper_mark_eV": -2.8}}, "states_at_the_fermi_level_per_eV_per_atom": 1.07, "mean_states_per_eV_per_atom_in_ranges_from_the_fermi_level": {"−1.5 to 0 eV": 0.54, "−0.3 to 0 eV": 0.84, "0 to 0.3 eV": 0.97, "0 to 1.5 eV": 0.72}, "shares_at_the_fermi_level_percent": {"Y 4d": 61, "Cu 3d": 3, "the rest": 35}, "states_at_the_fermi_level_per_eV_per_atom_of_its_element": {"Y 4d": 1.64, "Cu 3d": 0.088}}, "ground_state": {"method": "r²SCAN", "program": "our DFT code", "energy_above_hull_meV_per_atom": 0, "magnetic_order": "none"}, "notes_on_the_results": {"notes": ["Within 1.5 eV of the Fermi level the density of states, per eV and atom and averaged over about 0.1 eV, is highest (1.09) at +0.05 eV. It stays above half of that from −0.58 to +1.28 eV. Within 1.5 eV of the Fermi level it is lowest (0.30) at −1.25 eV."]}, "run_times": {"this_property": ["Our DFT code, r²SCAN single point with density of states, 2 runs (10 atoms, 1,458-point k-mesh for the density of states, spin-polarised): 28 s (250 k-points) and 59 s (735 k-points) on 16 vCPUs (AMD EPYC)."]}}